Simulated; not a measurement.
{"formula": "Ba3OsN3", "space_group": "P6_3/m", "property": "electric field gradients and quadrupole couplings", "method": {"name": "r²SCAN", "program": "dft", "known_error": "These runs use the DFT code's usual PAW data, as the ground state did."}, "notes": ["The gradients are for atoms at rest. Vzz is the tensor's principal value of largest size. A coupling is the size of eQVzz/h, for the isotope's tabulated quadrupole moment Q (Stone, IAEA, INDC(NDS)-0833, 2021).", "Spin–orbit coupling is left out, which can move the gradients at and beside Os. In our tests it moved some heavy elements' by next to nothing, and Bi's in Bi₂Se₃ by over half.", "We haven't compared a gradient at Os with measurement, so the known error doesn't cover it.", "The gradients are those of the magnetic state, whose order, uneven filling of the orbitals or slight distortion can give a site a gradient or an asymmetry that the structure's symmetry forbids. Where it makes a site's atoms differ, the largest is given. An NQR line leaves out the hyperfine field of that order, which would split it.", "The gradient at Os depends on how its open d shell is filled, which spin–orbit coupling, left out here, can change. In our tests on four salts of Fe with nearly degenerate d orbitals, the splittings were mostly 1.6 to 3 times too large.", "The remaining notes are on the crystal's structure and ground state.", "The magnetic orders were compared without spin–orbit coupling, which is strong on Os, and can change which is lowest.", "r²SCAN can choose the wrong magnetic order, or give one to a crystal that really has none."], "caution": "The crystal's structure or ground state is in some doubt; see the notes after the results.", "structure": {"cell": {"a": 8.165, "c": 5.636}, "sites": [["Ba", "6h", 0.3631, 0.1015, 0.25], ["Os", "2c", "1/3", "2/3", 0.25], ["N", "6h", 0.1161, 0.6832, 0.25]], "relaxed_in": "r²SCAN", "starting_structure": "a calculated one from the Materials Project"}, "values": {"sites": {"Ba": {"Vzz_1e21_V_per_m2": 13.2, "asymmetry": 0.2, "isotope": "137Ba", "quadrupole_coupling_size_MHz": 75.2, "highest_NQR_line_MHz": 37.9}, "Os": {"Vzz_1e21_V_per_m2": 31.1, "asymmetry": 0.0, "Vzz_axis": "along c", "isotope": "189Os", "quadrupole_coupling_size_MHz": 648, "highest_NQR_line_MHz": 324}, "N": {"Vzz_1e21_V_per_m2": -1.19, "asymmetry": 0.43, "isotope": "14N", "quadrupole_coupling_size_MHz": 0.587, "highest_NQR_line_MHz": 0.504}}}, "ground_state": {"method": "r²SCAN", "program": "dft", "energy_above_hull_meV_per_atom": 0, "magnetic_order": "antiferromagnetic"}, "notes_on_the_results": {"notes": ["By Löwdin's projections in the DFT code, Os's d orbitals hold 6.37 electrons, and dxy + dx²−y² − (dxz + dyz)/2 − dz² is −0.76, with z along the axis of Vzz. These counts move charge from anions to cations, so they compare only between sites with like neighbours, and to about 0.03 electron. A positive imbalance makes Vzz more positive, but uneven p orbitals, which aren't counted, often outweigh it.", "The remaining notes are on the crystal's structure and ground state.", "Without a U, the gap in r²SCAN of a compound with moments on an open d shell can be several times too narrow."]}, "run_times": {"this_property": ["r²SCAN single point with electric field gradients (14 atoms, 175 k-points, spin-polarised): 3.3 min on 4 vCPUs (Intel Xeon).", "r²SCAN single point (14 atoms, 175 k-points, spin-polarised): 51 s on 16 vCPUs (Intel Xeon).", "Together these used 27 vCPU-minutes."]}}